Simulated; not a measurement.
{"formula": "Pb3As2Te6", "space_group": "R-3m", "property": "relaxed structure and formation energy", "method": {"name": "r²SCAN+rVV10", "program": "dft", "known_error": "On layered crystals in our tests, it missed measured formation enthalpies by 0.08 eV per atom and volumes by 1.9% on average. Its competing phases and elements may have used any of our builds. Put on one zero, their energies agreed within 0.13 meV per atom in nine of ten, but about one magnetic run in fifty ended in another state."}, "notes": ["A learned potential took the relaxation's first steps, and DFT finished it. No distortion of lower symmetry was looked for, except any that an order of spins or orbitals brings, so the crystal may be unstable against one.", "The values with spin–orbit coupling rest on a further run, with no atom moved. All the others leave it out. In our tests on four compounds of Pb, formation energies lay 0.12 eV per atom below measured enthalpies on average without the coupling, and 0.03 below with it.", "The hull is built from a list of measured and predicted phases of these elements, in the same method. Most of those were relaxed by a learned potential and then loosely by DFT, which in a few left the potential's cell as it was.", "Without spin–orbit coupling, which lowers free atoms of Tl, Pb, Bi and Po, the cohesive energy is too high.", "A label such as Pb1 counts that element's sites, in the structure's order.", "The formation energy is relative to fcc Pb, grey As and trigonal Te.", "Our list of phases has no other structure of this formula, so none was compared.", "Its two gaps alone don't show whether spin–orbit coupling has inverted the bands.", "Without spin–orbit coupling, the gap in r²SCAN+rVV10 of a compound of Pb, Bi or Po can be far wider than the real one, as it is in PbTe and Bi₂Te₃.", "With spin–orbit coupling a gap in r²SCAN+rVV10 is usually too narrow, unless the bands are inverted, so it needn't be nearer the real one than the gap without."], "caution": "Some of these results are doubtful; see the notes after them.", "values": {"formation_energy_eV_per_atom": -0.217, "energy_above_hull_meV_per_atom": 54, "cohesive_energy_eV_per_atom": 2.99, "band_gap_eV": 0.43, "gap_is_direct": false, "least_direct_gap_eV": 0.46, "density_g_per_cm3": 7.47, "volume_Å3_per_atom": 31.08, "magnetic_order": "none", "formation_energy_with_spin_orbit_eV_per_atom": -0.171, "band_gap_with_spin_orbit_eV": 0.07, "least_direct_gap_with_spin_orbit_eV": 0.07, "dimensions_of_bonding": 2, "is_polar": false, "nearest_neighbours_Å": {"As–Te": 2.88, "Pb–Te": 3.2}, "neighbours": {"Pb1": "6 Te at 3.20 Å [PbTe₆ octahedron, angles 85 to 95°]", "Pb2": "6 Te (3 at 3.20 and 3 at 3.21 Å) [PbTe₆ octahedron, angles 85 to 95°]", "As": "6 Te (3 at 2.88 and 3 at 3.06 Å)", "Te1": "3 As at 3.06 Å and 3 Pb at 3.20 Å", "Te2": "3 As at 2.88 Å", "Te3": "6 Pb (3 at 3.20 and 3 at 3.21 Å)"}, "lowest_mixture_of_other_formulas": [{"formula": "PbTe", "space_group": "Fm-3m", "share_of_atoms": 0.545, "formation_energy_eV_per_atom": -0.489, "structure_is_from": "the Materials Project"}, {"formula": "As2Te3", "space_group": "C2/m", "share_of_atoms": 0.455, "formation_energy_eV_per_atom": -0.007, "structure_is_from": "the Materials Project"}], "energy_above_that_mixture_meV_per_atom": 54}, "structure": {"cell": {"a": 4.327, "c": 63.236}, "sites": [["Pb", "3a", 0, 0, 0], ["Pb", "6c", 0, 0, 0.2699], ["As", "6c", 0, 0, 0.4562], ["Te", "6c", 0, 0, 0.095], ["Te", "6c", 0, 0, 0.1879], ["Te", "6c", 0, 0, 0.3649]], "relaxed_in": "r²SCAN+rVV10", "before_relaxation": {"source": "a guess, made by putting other elements into another crystal's structure, and relaxing or resizing it with learned potentials", "space_group": "R-3m", "cell": {"a": 4.343, "c": 64.968}, "sites": [["Pb", "3a", 0, 0, 0], ["Pb", "6c", 0, 0, 0.2708], ["As", "6c", 0, 0, 0.4541], ["Te", "6c", 0, 0, 0.0936], ["Te", "6c", 0, 0, 0.1901], ["Te", "6c", 0, 0, 0.3646]]}}, "notes_on_the_results": {"notes": ["With a gap as narrow as this crystal's, r²SCAN+rVV10 can put the wrong valley lowest, as it does in Ge.", "Through their 3 As, Te1 and Te2 each share edges with 3 Te, and corners with 9 Te (Te–As–Te 90 to 175°). That count leaves out Pb.", "The strongest bonds, judged by their lengths, form layers, and the shortest contact between those is Te–Te at 3.67 Å.", "No moments survive from a start with parallel spins.", "The band gap is indirect, from the zone-boundary point k = (0, 0, 1.5) to a point near k = (0.07, 0, 0.23). At their nearest, the two edges' k-points lie 0.17 Å⁻¹ apart. The least direct gap lies at the zone-boundary point k = (0, 0, 1.5). Here k is in the reciprocal axes of the conventional cell."]}, "run_times": {"relaxation_and_ground_state": ["The learned potential PET-MAD, first guess at the structure, which DFT may not use (11 atoms): 9 s on 4 vCPUs (AMD EPYC).", "r²SCAN+rVV10 single point, 2 runs (11 atoms, 49 k-points): 16 s and 32 s (spin-polarised) on 4 vCPUs (Intel Xeon).", "r²SCAN+rVV10 relaxation, 2 runs (11 atoms): 11 s (64 k-points, 7 steps) and 13 s (169 k-points, 5 steps) on 16 vCPUs (Intel Xeon).", "r²SCAN+rVV10 single point with band energies, 2 runs (11 atoms, 100 k-points): 9 s (bands at 36 k-points) and 16 s (bands at 49 k-points) on 16 vCPUs (Intel Xeon).", "r²SCAN+rVV10 single point with band energies, 2 runs (11 atoms, 100 k-points, bands at 11 k-points): 26 to 27 s each on 4 vCPUs (Intel Xeon).", "r²SCAN+rVV10+SOC single point with band energies, 2 runs (11 atoms, 49 k-points): 10 s (with a search for the band edges over many further k-points) and 15 s (bands at 10 k-points) on 16 vCPUs.", "Together these used 27 vCPU-minutes."]}}